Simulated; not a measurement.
{"formula": "Ca2GeAs2", "space_group": "Cmc2_1", "property": "orbital make-up of the electronic states", "method": {"name": "r²SCAN, with Löwdin's projections of the states", "program": "our DFT code", "known_error": "In our tests on 61 crystals, our DFT code and VASP agreed within 0.05 eV on a centre and 1 point on a share nine times in ten, but another choice of orbitals often changes a share by 10 to 60% of itself, and typically moves a centre by 0.1 eV, or by 0.3 for an early metal's d and 0.7 for a metal's p."}, "notes": ["Our DFT code projects the states on free atoms' orbitals, made orthogonal by Löwdin's method, and our own script averages over energy, so counts and shares are approximate.", "A shell's centre is the mean energy of the middle 80% of its filled states, over all its element's atoms, and its marks are the means around their 10% and 90% points. Its count includes its share of the bonds, so a formally empty shell has one too.", "Energies are from the valence-band top, and states are counted down to −17 eV. A shell may have gaps between its marks, so its centre is a mean and needn't be a level. Weight in a distant band can pull a mark far out, and the centre too.", "The shares of the highest filled and the lowest empty state are means over any states that are degenerate with them. Those within 0.3 eV can differ, since a flatter band nearby can outweigh that state.", "The rest of the states lies in shells that aren't named, such as most elements' outer s, or in no orbital, as between the atoms. Most metals' empty p shells aren't projected on, so their neighbours' counts and shares take in part of that weight.", "The empty d shell of Ca is projected on for the shares, and not for the counts.", "The d shell of Ca is wide enough to take in part of the neighbours' states, so its weight in the filled states can be too high."], "caution": "The crystal's structure or ground state is in some doubt; see the notes after the results.", "structure": {"cell": {"a": 3.952, "b": 19.444, "c": 6.336}, "sites": [["Ca", "4a", 0, 0.0378, 0], ["Ca", "4a", 0, 0.1937, 0.312], ["Ge", "4a", 0, 0.389, 0.2063], ["As", "4a", 0, 0.189, 0.7974], ["As", "4a", 0, 0.4214, 0.8298]], "relaxed_in": "r²SCAN", "starting_structure": "a calculated one from the Open Quantum Materials Database"}, "values": {"filled_shells": {"Ge 4s": {"electrons_per_atom": 1.6, "centre_eV": -8.58, "lower_mark_eV": -12.4, "upper_mark_eV": -2.5}, "Ge 4p": {"electrons_per_atom": 2.7, "centre_eV": null, "lower_mark_eV": null, "upper_mark_eV": -1.3}, "As 4s": {"electrons_per_atom": 1.7, "centre_eV": -10.82, "lower_mark_eV": -12.4, "upper_mark_eV": -6.8}, "As 4p": {"electrons_per_atom": 4.3, "centre_eV": -2.67, "lower_mark_eV": -5.3, "upper_mark_eV": -1.0}}, "shares_within_0.3_eV_of_the_valence_band_top_percent": {"As 4p": 62, "Ca 3d": 15, "Ge 4s": 11, "Ge 4p": 6, "As 4s": 2, "the rest": 4}, "shares_within_0.3_eV_of_the_conduction_band_bottom_percent": {"Ge 4p": 27, "Ca 3d": 25, "As 4p": 20, "Ge 4s": 11, "As 4s": 8, "the rest": 10}, "shares_of_the_highest_filled_state_percent": {"As 4p": 71, "Ge 4s": 12, "Ca 3d": 10, "Ge 4p": 4, "As 4s": 1, "the rest": 3}, "shares_of_the_lowest_empty_state_percent": {"Ca 3d": 27, "Ge 4p": 26, "As 4p": 17, "Ge 4s": 12, "As 4s": 8, "the rest": 10}}, "ground_state": {"method": "r²SCAN", "program": "our DFT code", "energy_above_hull_meV_per_atom": 91, "magnetic_order": "none"}, "notes_on_the_results": {"notes": ["Part of Ge 4p lies far down, among the s bands, which pull its lower mark down to −10.2 eV, and can pull its centre too, which comes out at −3.93 eV, so neither is given as a value.", "The remaining notes are on the crystal's structure and ground state.", "Another structure of this formula, one built by analogy with a form of Ba₂GeAs₂, in space group P2_1/c, lies 35 meV per atom below the crystal.", "In r²SCAN, a gap as narrow as this crystal's is often half the real one, or less."]}, "run_times": {"this_property": ["Our DFT code, r²SCAN single point with density of states, 2 runs (10 atoms, 320 k-points, 1,764-point k-mesh for the density of states): 89 s to 2.1 min each on 16 vCPUs (Intel Xeon).", "Of these, the runs added for the analysis of the shells (methods run: r²SCAN) used 33 vCPU-minutes.", "Of these, the runs added for the analysis of the band edges (methods run: r²SCAN) used 24 vCPU-minutes.", "A calculation may also rest on runs that weren't added for it."]}}